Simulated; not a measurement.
{"formula": "Ni3C", "space_group": "R-3c", "property": "plasma frequency and Fermi velocity", "method": {"name": "r²SCAN", "program": "The DFT code and BoltzTraP2 26.3.1", "known_error": "In our tests on 28 metals, its plasma frequencies missed the measured ones by 13% in the median and were mostly too high, most of all in the magnets Fe and FeSn, at 1.7 and 2.6 times the measured."}, "notes": ["BoltzTraP2 interpolated the bands from 280 irreducible k-points. The sums over the Fermi surface are at 300 K, without spin–orbit coupling. The plasma frequency is Drude's, unscreened. All electrons are taken to have one mean free path λ, which isn't calculated. Correlations that make electrons heavier are left out."], "structure": {"cell": {"a": 4.551, "c": 12.817}, "sites": [["Ni", "18e", 0.3273, 0, 0.25], ["C", "6b", 0, 0, 0]], "relaxed_in": "r²SCAN", "starting_structure": "a calculated one from the Materials Project"}, "values": {"plasma_frequency_eV": 3.66, "rms_fermi_velocity_1e5_m_per_s": 2.71, "resistivity_times_mean_free_path_1e-16_ohm_m2": 11.1, "lowest_plasma_frequency_eV": 3.3, "highest_plasma_frequency_eV": 4.3, "resistivity_times_mean_free_path_along_best_axis_1e-16_ohm_m2": 9.29, "resistivity_times_mean_free_path_along_worst_axis_1e-16_ohm_m2": 12.4}, "ground_state": {"method": "r²SCAN", "program": "dft", "energy_above_hull_meV_per_atom": 76, "magnetic_order": "none"}, "notes_on_the_results": {"notes": ["The plasma frequency is 3.30 eV in the ab plane and 4.30 along c, with a root mean square of 3.66.", "The resistivity times λ is 12.4 × 10⁻¹⁶ Ω m² in the ab plane and 9.29 along c, with a harmonic mean of 11.1."]}, "run_times": {"this_property": ["r²SCAN single point with band energies, 2 runs (8 atoms, 675 k-points): 27 s (bands at 280 k-points) and 35 s (bands at 111 k-points) on 4 vCPUs (Intel Xeon).", "r²SCAN single point with band energies (8 atoms, 675 k-points, bands at 320 k-points): 6 s on 16 vCPUs (AMD EPYC).", "BoltzTraP2, band interpolation and Boltzmann transport, 2 runs (8 atoms, 4 bands): 4 s (111 irreducible k-points) and 5 s (280 irreducible k-points) on 4 vCPUs (AMD EPYC).", "Together these used 6.3 vCPU-minutes."]}}